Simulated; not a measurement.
{"material": "amorphous C₇₅H₂₅ at 2.711 g/cm³", "family": "covalent amorphous films", "design": {"base": "C", "second": "H", "second_percent": 25, "third": null, "third_percent": 0, "fourth": null, "fourth_percent": 0, "packing": 93}, "nominal_atomic_percent": {"C": 75.0, "H": 25.0}, "method": "One cell of this glass, which learned potentials quenched from the melt and DFT then relaxed. One cell's values scatter about the glass's. Springs hindered gas molecules from forming while it was hot, and where there is Si they also hinder any O from bonding to C or H. The density is an input. So fast a quench leaves far more dangling bonds than a real film has, and the composition may really crystallise or unmix. VASP then calculated the cells in r²SCAN+rVV10 at one k-point, without spin. A cell counts as relaxed if no force is over 0.15 eV/Å. A learned potential proposes how the ions follow a strain or a field, and directions in which it slides are pinned. That can leave one cell's modulus a fifth too high. The moduli are Voigt's averages, an upper bound. Neighbours are counted within 0.4 Å of the sum of their covalent radii but not across four-membered rings, and their means are over the atoms other than hydrogen. The mean bond length averages each kind of bond's median, and leaves out bonds to hydrogen. The formation energy is from the elements' crystals and molecules, whose runs had their own cutoff and k-meshes, with no correction. The electrons' responses are plain r²SCAN's. The spectrum is of independent electrons on a finer mesh, with the empty bands raised by HSE06's shift. The index is at 633 nm, from ε∞ in a finite field, with that spectrum's dispersion. A defect's absorption can pull a cell's index below √ε∞.", "check_against_measurements": {"summary": "Against measurements on deposited films, at their measured densities, this method's mean error, and its root-mean-square error in a change, were: Young's modulus 15% high and 31% (9 cases, and 4 with no value); index 31% high and 76% (10 cases, and 7 with no value); dielectric constant κ 4% low and 23% (13 cases, and 1 with no value). Over amorphous materials of all sorts, they were 1% high and 2% for 50 bond lengths, and 1% high and 13% for 53 coordination numbers. The index did no better than predicting no change. No formation energy or thermal conductivity was compared.", "properties": {"Young's modulus": {"bar": "missed, with an error in a change of 31%, against a bar of 22% and 143% for predicting no change", "least_change_taken_as_resolved": "37%"}, "dielectric constant κ": {"bar": "missed, with an error in a change of 23%, against a bar of 15% and 40% for predicting no change", "least_change_taken_as_resolved": "27%"}, "mean bond length": {"bar": "missed, with an error in a change of 2.7% among films, against a bar of 2% and 22% for predicting no change", "least_change_taken_as_resolved": "4%"}, "mean coordination number": {"bar": "missed, with an error in a change of 13% (15% among films), against a bar of 10% and 69% for predicting no change", "least_change_taken_as_resolved": "17%"}}, "failed": {"refractive index": "an error in a change of 76%, against a bar of 3.5% and 18% for predicting no change"}}, "atoms_in_the_cell": {"C": 90, "H": 30}, "density_g_per_cm3": 2.711, "youngs_modulus_gpa": 516.253, "mean_coordination": 3.667, "mean_bond_length_angstrom": 1.514, "formation_energy_ev_per_atom": 0.388, "pressure_gpa": 13.483, "bulk_modulus_gpa": 286.514, "shear_modulus_gpa": 215.16, "failures": [], "structure_from_the_learned_potential": {"cubic_cell_side_angstrom": 8.796, "positions_angstrom": {"C": [[6.479, 7.142, 0.792], [5.01, 5.118, 2.632], [4.158, 2.71, 8.206], [2.608, 6.636, 7.516], [0.698, 0.544, 8.286], [3.929, 0.671, 2.081], [7.339, 0.651, 0.473], [5.416, 2.521, 3.926], [8.078, 0.486, 7.897], [8.728, 4.395, 7.65], [8.196, 4.312, 5.19], [8.103, 1.471, 6.624], [4.982, 0.132, 1.227], [2.572, 4.91, 3.384], [3.133, 1.726, 8.741], [6.204, 0.025, 6.54], [5.155, 7.45, 1.103], [7.449, 8.164, 7.137], [8.727, 0.698, 4.277], [6.83, 6.061, 8.744], [7.232, 6.082, 6.259], [4.019, 3.064, 4.14], [2.37, 5.221, 7.014], [7.974, 3.579, 8.61], [4.548, 6.903, 5.975], [0.874, 0.452, 3.248], [4.471, 6.415, 2.098], [3.169, 1.889, 1.449], [5.912, 4.867, 0.223], [5.932, 4.416, 1.683], [0.695, 0.931, 1.846], [8.6, 2.847, 0.727], [0.465, 6.253, 1.232], [6.397, 3.947, 6.935], [4.043, 5.711, 5.256], [4.13, 8.489, 7.713], [3.426, 3.267, 5.663], [2.983, 0.272, 8.381], [2.628, 0.183, 4.887], [8.16, 3.03, 3.251], [2.954, 8.341, 2.372], [7.095, 6.765, 7.445], [1.767, 0.162, 7.339], [3.229, 4.728, 6.074], [1.82, 5.756, 0.977], [7.141, 8.124, 2.878], [3.766, 4.114, 2.937], [6.695, 1.487, 6.142], [6.502, 3.611, 8.368], [1.264, 4.504, 3.591], [5.339, 3.006, 1.549], [7.432, 0.63, 3.594], [5.353, 0.23, 7.711], [3.859, 3.25, 1.659], [3.056, 6.144, 4.071], [0.277, 0.94, 5.563], [1.297, 4.541, 7.813], [5.821, 0.935, 0.203], [7.488, 8.025, 1.319], [2.681, 6.757, 0.291], [7.701, 4.671, 6.494], [7.375, 1.898, 2.657], [3.833, 7.3, 7.012], [3.551, 3.979, 0.279], [1.769, 0.959, 5.921], [2.402, 8.172, 0.82], [5.946, 2.348, 2.694], [8.111, 1.601, 1.386], [4.403, 2.575, 6.642], [7.456, 6.821, 3.741], [0.986, 8.637, 0.809], [4.474, 5.13, 0.06], [5.708, 7.752, 5.49], [3.7, 7.165, 3.064], [1.924, 4.315, 0.4], [0.073, 7.527, 1.098], [0.101, 6.575, 4.078], [2.064, 2.512, 5.818], [4.074, 6.378, 0.653], [5.541, 2.488, 0.136], [1.764, 2.063, 1.898], [6.412, 2.511, 4.986], [5.878, 2.742, 6.313], [1.471, 7.493, 7.06], [6.794, 6.777, 5.106], [7.644, 3.304, 4.53], [1.076, 3.308, 1.349], [2.088, 0.022, 3.502], [0.484, 3.701, 2.726], [0.469, 5.182, 4.642]], "H": [[0.579, 7.143, 7.571], [1.866, 2.252, 2.959], [0.797, 1.616, 8.479], [7.805, 5.686, 0.244], [5.568, 5.304, 3.533], [6.957, 4.377, 2.05], [2.267, 5.618, 1.995], [5.395, 8.322, 4.622], [0.348, 7.319, 4.814], [2.241, 6.62, 4.577], [0.74, 6.773, 3.239], [5.599, 4.678, 6.806], [8.479, 2.436, 6.92], [4.888, 5.155, 4.882], [1.11, 5.39, 5.491], [1.306, 7.323, 6.013], [8.585, 5.537, 1.672], [4.326, 0.981, 3.04], [1.454, 2.835, 4.98], [1.584, 2.953, 6.677], [6.059, 8.138, 2.854], [6.61, 0.691, 4.258], [8.095, 8.05, 6.27], [3.6, 0.68, 4.817], [3.331, 2.29, 3.825], [7.141, 5.993, 3.102], [4.407, 7.712, 3.678], [2.899, 8.038, 5.32], [4.197, 1.526, 6.454], [2.22, 2.198, 8.404]]}}, "structure_relaxed_by_dft": {"cubic_cell_side_angstrom": 8.796, "positions_angstrom": {"C": [[6.475, 7.15, 0.748], [5.023, 5.11, 2.647], [4.159, 2.702, 8.198], [2.611, 6.632, 7.519], [0.71, 0.546, 8.279], [3.935, 0.672, 2.09], [7.342, 0.654, 0.465], [5.41, 2.504, 3.927], [8.087, 0.488, 7.896], [8.724, 4.417, 7.641], [8.17, 4.326, 5.19], [8.1, 1.474, 6.633], [4.983, 0.121, 1.216], [2.575, 4.878, 3.445], [3.141, 1.719, 8.736], [6.236, 0.012, 6.526], [5.147, 7.454, 1.111], [7.485, 8.158, 7.129], [8.736, 0.702, 4.285], [6.865, 6.03, 8.751], [7.128, 6.097, 6.241], [4.011, 3.056, 4.131], [2.382, 5.218, 7.015], [7.969, 3.587, 8.611], [4.554, 6.904, 5.982], [0.878, 0.444, 3.245], [4.512, 6.429, 2.102], [3.174, 1.886, 1.445], [5.919, 4.855, 0.247], [5.947, 4.412, 1.696], [0.7, 0.928, 1.841], [8.594, 2.845, 0.717], [0.443, 6.262, 1.238], [6.38, 3.954, 6.938], [4.065, 5.709, 5.267], [4.143, 8.498, 7.701], [3.427, 3.267, 5.652], [2.994, 0.264, 8.389], [2.637, 0.188, 4.881], [8.166, 3.032, 3.252], [2.958, 8.338, 2.357], [7.053, 6.765, 7.473], [1.783, 0.159, 7.335], [3.231, 4.726, 6.072], [1.801, 5.758, 0.994], [7.135, 8.132, 2.863], [3.772, 4.116, 2.937], [6.692, 1.49, 6.141], [6.493, 3.607, 8.368], [1.267, 4.514, 3.601], [5.342, 3.004, 1.547], [7.44, 0.637, 3.591], [5.38, 0.209, 7.711], [3.864, 3.257, 1.651], [3.08, 6.126, 4.101], [0.275, 0.955, 5.567], [1.289, 4.544, 7.803], [5.828, 0.93, 0.182], [7.484, 8.044, 1.301], [2.671, 6.741, 0.293], [7.67, 4.692, 6.491], [7.375, 1.896, 2.66], [3.84, 7.295, 7.018], [3.548, 3.966, 0.262], [1.775, 0.967, 5.922], [2.407, 8.168, 0.814], [5.938, 2.329, 2.694], [8.107, 1.6, 1.384], [4.403, 2.574, 6.633], [7.448, 6.831, 3.718], [0.989, 8.634, 0.801], [4.476, 5.125, 0.071], [5.686, 7.773, 5.479], [3.701, 7.148, 3.067], [1.911, 4.32, 0.399], [0.061, 7.536, 1.091], [0.089, 6.594, 4.087], [2.065, 2.515, 5.834], [4.064, 6.353, 0.674], [5.542, 2.482, 0.127], [1.767, 2.068, 1.896], [6.407, 2.517, 4.985], [5.872, 2.742, 6.316], [1.484, 7.488, 7.044], [6.764, 6.78, 5.079], [7.624, 3.315, 4.536], [1.067, 3.3, 1.34], [2.091, 0.009, 3.491], [0.478, 3.685, 2.734], [0.448, 5.201, 4.638]], "H": [[0.58, 7.134, 7.53], [1.877, 2.258, 2.952], [0.813, 1.614, 8.47], [7.815, 5.625, 0.261], [5.574, 5.291, 3.555], [6.97, 4.383, 2.064], [2.239, 5.679, 1.986], [5.349, 8.371, 4.63], [0.322, 7.341, 4.829], [2.262, 6.615, 4.601], [0.748, 6.774, 3.257], [5.567, 4.675, 6.818], [8.468, 2.453, 6.911], [4.922, 5.157, 4.905], [1.093, 5.393, 5.49], [1.341, 7.332, 5.988], [8.566, 5.549, 1.691], [4.337, 0.962, 3.052], [1.436, 2.854, 5.013], [1.604, 2.955, 6.713], [6.05, 8.159, 2.85], [6.638, 0.691, 4.279], [8.169, 8.024, 6.302], [3.6, 0.706, 4.789], [3.326, 2.276, 3.812], [7.132, 6.009, 3.071], [4.395, 7.699, 3.686], [2.933, 8.051, 5.315], [4.197, 1.525, 6.442], [2.229, 2.189, 8.399]]}}, "run_times": ["melt and quenches on learned NEPs in LAMMPS, and an anneal on PET-MAD-S 1.6, 6 runs (120 atoms): 4,500 to 7,175 s each on 4 vCPUs (AMD EPYC, Intel Xeon).", "r²SCAN+rVV10 relaxation in VASP, 5 runs (120 atoms): 324 to 804 s each on 16 vCPUs (AMD EPYC, Intel Xeon).", "a step, with no result, 3 runs: 55 to 69 s each on 16 vCPUs (AMD EPYC).", "r²SCAN+rVV10 elastic constants in VASP, 5 runs (120 atoms): 614 to 943 s each on 16 vCPUs (AMD EPYC).", "HSE06 levels in VASP, 3 runs (120 atoms): 57 to 391 s each on 16 vCPUs (AMD EPYC, Intel Xeon).", "r²SCAN optical spectrum in VASP, 3 runs (120 atoms): 370 to 728 s each on 16 vCPUs (AMD EPYC)."]}